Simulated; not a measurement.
{"step": "O2* → 2 O*", "covered_by": "C2H5*, 6 in the cell, or 5.9 a nm²", "face": "Ru(0001)", "about": "Part of a network of reactions for the thermal atomic layer deposition of Ru on itself. The slab was cut from the crystal at rev-vdW-DF2's lattice (a = 2.711, c = 4.276 Å), and is 6.4 Å thick, with its lowest 50% of atoms held. In rev-vdW-DF2's tests of this slab with Cl, CO and an adatom, a finer k-mesh than the energies' moved an energy of adsorption by up to 0.01 eV (0.5%), a wider cell (where the site was the same) by 0.01 eV (0.6%), and more held layers by 0.07 eV (3.3%), where the percentages are of those energies' mean size.", "method": "Plane-wave PAW DFT in our DFT code. rev-vdW-DF2 made the structures and vibrations, from starts that learned potentials proposed, and r²SCAN+rVV10, optB88-vdW and RPBE are single points on those structures. optB88-vdW is close kin to rev-vdW-DF2, so their agreement shows little. RPBE has no dispersion, so it binds large fragments too weakly, to the slab and to each other. A star marks what is adsorbed. Energies are electronic, with no zero-point energy unless they say so. PET-MAD ran with D3 dispersion. The slab is Ru64, with its lowest 32 atoms held, in a cell of 1.02 nm² by 25 Å, with a dipole correction. Its k-mesh is 2×2 shifted for structures and 3×3 shifted for energies, which are extrapolated from a Gaussian smearing of 0.2 eV. Each energy had a search for lower electronic states. rev-vdW-DF2's also tested for a magnet, and the other methods have spin only where it found one. In a bond or a structure the slab's atoms are marked (s) and the layer's (l), and z is from the slab's highest atom under the layer alone. Atoms count as bonded within 1.22 times the sum of their covalent radii plus 0.1 Å, and hollows of different stacking aren't told apart. Wavenumbers are with the slab held still, so by the reduced mass the stretch of a bond to one of its atoms is too low, by up to about half where that atom is much the lighter. The layer is held still too, so the stretch of a heavy atom's bond to one of its light atoms can be several times too low. The layer's copies are spectators, and whatever the equation names is added to them. Every structure has that same count, which stay whole on the slab but are arranged anew, and its energy is taken against the layer alone, as its own search arranged it, which needn't be the lowest way. What is added can squeeze the spectators into the rest of a small cell, which can cost more than on a wide face at this coverage. Only a metal atom that is added, bare or in a complex, may bond to spectators, and not if one of its ligands is their like. Any other bond to one counts as another species, and so as another step. Whether such a layer would form, or last at a process's temperature, isn't tested here. Each reactant and product is at its lowest found, in a cell of its own with the whole layer. But O2* was sought by landing the free molecule, so a lower form may lie behind a barrier. A path may pass through such a form, and the values still count from the given one.", "the_layer_alone_in_rev-vdW-DF2": {"copies_by_their_bonds": {"C to 3 Ru; H to 1 Ru": 2, "C to 1 Ru": 2, "C to 3 Ru; H to 1 Ru (×2)": 1, "C to 2 Ru; H to 1 Ru": 1}}, "search": "The learned potential PET-MAD began 18 scans and 40 guesses with the bonds half made, tried tops in 112 further arrangements of the spectators, and refined the lowest. DFT tried 4 of its lowest paths, and a lower one may exist. Moves between sites, of the spectators too, are taken to be faster than the step.", "known_errors": ["Against 15 barriers of small molecules on Ru, Rh, Ir and NiAl, derived from measurements (three are those of functionals that match molecular beams, one of them RPBE), the mean absolute error was 0.41 eV (46% of the mean size) in rev-vdW-DF2, 0.50 (55%) in r²SCAN+rVV10, 0.35 (39%) in optB88-vdW and 0.16 (18%) in RPBE. On average rev-vdW-DF2 put the 7 from the gas 0.56 eV (77%) too low, the 5 splittings on the surface 0.29 eV (31%) too low and the 3 recombinations 0.28 eV (22%) too high. In rev-vdW-DF2, 29 differences between them of over 0.2 eV (0.87 on average) were 58% off, and 86% had the right sign. So rev-vdW-DF2 missed our pass mark (0.2 eV and 25%, with differences under 50% off and 85% right in sign). RPBE met it. Trends between faces are barely tested. No measured case had a halogen, a precursor or a large ligand, or was on Mo or a silicide.", "That check is of clean faces. Among spectators only two values were checked, water's binding among O on Ru and CO's barrier to burning among O on Rh (with 0.44 of a layer, against the measured 0.5), and the mean absolute error was 0.18 eV (20% of the mean size) in rev-vdW-DF2, 0.33 (37%) in r²SCAN+rVV10, 0.18 (21%) in optB88-vdW and 0.27 (30%) in RPBE. These are too few for a pass.", "A lower arrangement may exist. A fragment that is no step's reactant has seldom had such a start.", "Of 161 random states and tops on covered faces, a search twice as long from another seed found one lower by over 0.1 eV for 29 (18%), by 1.12 eV at most, and only a higher one for 25. It found one for 1 of the 2 that had none.", "In 14 random cases with no spin in the narrower cells, VASP's r²SCAN+rVV10 gave the saddles' heights over their two ends within 0.008 eV of this program's on average (1.0% of their mean size), and 0.04 eV at worst."], "outcome": "In DFT a rough band between a minimum of the reactants and one of the products showed no saddle above both, so the top is the highest minimum on it.", "top_above_the_reactants_eV": {"covered": {"rev-vdW-DF2": 0.01, "r²SCAN+rVV10": -0.02, "optB88-vdW": 0.01, "RPBE": 0.11, "range": "0.13 eV, of values near zero (0.03 eV without RPBE)"}}, "top_above_the_free_molecule_eV": {"covered": {"rev-vdW-DF2": -1.89, "r²SCAN+rVV10": -1.82, "optB88-vdW": -2.0, "RPBE": -0.87, "range": "1.13 eV, 69% of their mean size (0.18 eV without RPBE)", "signs": "agree"}}, "top_above_the_products_eV": {"covered": {"rev-vdW-DF2": 3.93, "r²SCAN+rVV10": 4.2, "optB88-vdW": 3.82, "RPBE": 3.96, "range": "0.38 eV, 10% of their mean size (0.38 eV without RPBE)"}}, "reaction_energy_eV": {"covered": {"rev-vdW-DF2": -3.91, "r²SCAN+rVV10": -4.22, "optB88-vdW": -3.81, "RPBE": -3.84, "range": "0.41 eV, 10% of their mean size (0.41 eV without RPBE)", "signs": "agree"}}, "rates": {"about": "By transition-state theory, at kT/h over the highest in free energy of the top and the two sides, with no tunnelling, diffusion or count of equivalent paths. Where two fragments meet, a constant is per site, and is to be multiplied by both coverages. The adsorbate's atoms vibrate harmonically on a rigid slab, with imaginary modes and those under 50 cm⁻¹ raised to that, which understates the entropy of what is loosely bound. They leave out the layer's own vibrations and the entropy of its arrangements.", "°C": [200, 300, 400], "forward": {"rev-vdW-DF2_zero_point_change_to_the_top_eV": 0.01, "rev-vdW-DF2_prefactor_over_the_top_at_300_°C_per_s": "1.1e+13", "log10_rate_constant_per_s": {"rev-vdW-DF2": [12.7, 12.8, 12.9], "r²SCAN+rVV10": [13.0, 13.1, 13.1], "optB88-vdW": [12.8, 12.9, 13.0], "RPBE": [11.7, 12.0, 12.2], "range": [1.3, 1.1, 0.9], "range_without_RPBE": [0.3, 0.3, 0.2]}}, "backward": {"rev-vdW-DF2_zero_point_change_to_the_top_eV": -0.03, "rev-vdW-DF2_prefactor_over_the_top_at_300_°C_per_s": "4.5e+13", "log10_rate_constant_per_s": {"rev-vdW-DF2": [-28.0, -20.6, -15.4], "r²SCAN+rVV10": [-31.0, -23.1, -17.6], "optB88-vdW": [-26.8, -19.7, -14.6], "RPBE": [-28.3, -20.9, -15.6], "range": [4.2, 3.4, 3.0], "range_without_RPBE": [4.2, 3.4, 3.0]}}, "from_the_gas": {"about": "Of an ideal gas that is trapped at every collision, and then either leaves or takes this step, on 15 sites a nm². It assumes a free way to where the path begins, which may be a ready hole in the layer, so the real chance may be orders of magnitude lower.", "collisions_per_site_and_s_at_10_Pa": [14000.0, 13000.0, 12000.0], "log10_chance_per_collision_if_the_way_in_is_free": {"rev-vdW-DF2": [0.0, 0.0, 0.0], "r²SCAN+rVV10": [0.0, 0.0, 0.0], "optB88-vdW": [0.0, 0.0, 0.0], "RPBE": [0.0, 0.0, 0.0], "range": [0.0, 0.0, 0.0], "range_without_RPBE": [0.0, 0.0, 0.0]}}}, "in_rev-vdW-DF2": {"apart": {"O2*": "O to 1 Ru; O to 2 Ru", "O*": "O to 3 Ru"}, "along_the_path": {"before": {"eV_against_the_top_on_the_structures_mesh": 0.0, "parting_O1–O2_Å": 1.47, "bonded": "O to 1 Ru; O to 2 Ru"}, "top": {"eV_against_the_top_on_the_structures_mesh": 0.0, "parting_O1–O2_Å": 1.47, "bonded": "O to 1 Ru; O to 2 Ru"}, "after": {"eV_against_the_top_on_the_structures_mesh": -2.43, "parting_O1–O2_Å": 2.79, "bonded": "O to 3 Ru (×2)"}}, "at_the_top": {"bonds_to_the_slab_Å": {"O1–Ru(s)": [1.99], "O2–Ru(s)": [2.09, 2.27]}, "own_bonds_Å": {"O1–O2": 1.47}, "bader_charge_e": -0.98, "bader_charges_e": {"O1": -0.47, "O2": -0.51}, "work_function_eV": {"the_layer_alone": 3.65, "with_it": 4.06}, "wavenumbers_cm-1": "163 212 244 389 446 645", "to_the_nearest_spectators_Å": ["O2–H(l) 2.21", "O1–H(l) 2.24", "O2–H(l) 2.33"], "structure_Å": "O1 0.00 0.00 1.80; O2 0.06 -1.46 1.64; Ru(s) 0.25 0.59 -0.08; Ru(s) -1.07 -1.74 -0.10; Ru(s) 1.55 -1.78 -0.05; H(l) -0.50 -3.47 2.37; H(l) 2.17 -0.16 2.37; H(l) 2.23 -2.23 2.01"}}, "notes": ["On the clean face's lowest proposed path DFT found no saddle, as it only falls towards the products, so there is no top to compare."], "doubts": ["The barrier to getting through the layer from the gas has no estimate here, and may be what limits this step.", "Some of these results are doubtful; see the notes after them."], "notes_on_the_results": {"doubts": ["In rev-vdW-DF2 2 of 6 starts of O2* didn't stay as they were. The lowest of those became 2 O*, 1.99 eV below the given state, which may be short-lived."]}, "run_times": ["a search for a fragment's layers with the learned potential PET-MAD (141 atoms): 2,943 s on 16 vCPUs (AMD EPYC).", "anneals by molecular dynamics, and relaxations with a learned potential, and not DFT (106 atoms): 96 s on one shared H100.", "relaxations with a learned potential, and not DFT (106 atoms): 2 s on one shared H100.", "rev-vdW-DF2 relaxation of a slab in our DFT code, 4 runs (106 atoms): 75 to 113 s each on 16 vCPUs (AMD EPYC).", "rev-vdW-DF2 single point on a slab in our DFT code, with a search for lower electronic states, 3 runs (106 to 108 atoms): 28 to 667 s each on 16 vCPUs (AMD EPYC, Intel Xeon).", "a search for a fragment's poses with the learned potential PET-MAD (66 atoms): 117 s on 16 vCPUs (AMD EPYC).", "a search for a step's saddles with the learned potential PET-MAD, 2 runs (66 to 108 atoms): 475 to 1,976 s each on 16 vCPUs (AMD EPYC).", "a search for a fragment's poses among spectators with the learned potential PET-MAD (108 atoms): 397 s on 16 vCPUs (AMD EPYC).", "rev-vdW-DF2 search for a saddle and its ends in our DFT code, with the learned potential PET-MAD choosing the steps (108 atoms): 4,179 s on 16 vCPUs (Intel Xeon).", "r²SCAN+rVV10 single point on a slab in our DFT code, with a search for lower electronic states, 2 runs (106 to 108 atoms): 183 to 341 s each on 16 vCPUs (AMD EPYC, Intel Xeon).", "optB88-vdW single point on a slab in our DFT code, with a search for lower electronic states, 2 runs (106 to 108 atoms): 52 to 78 s each on 16 vCPUs (AMD EPYC).", "RPBE single point on a slab in our DFT code, with a search for lower electronic states, 2 runs (106 to 108 atoms): 40 to 334 s each on 16 vCPUs (AMD EPYC, Intel Xeon).", "rev-vdW-DF2 force constants of an adsorbate by finite differences in our DFT code (108 atoms): 260 s on 16 vCPUs (AMD EPYC)."]}